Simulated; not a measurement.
{"formula": "CdZnTe2", "space_group": "Cm", "property": "electronic permittivity and Born charges", "method": {"name": "HSE06 perturbation theory, with the ions held, on the structure from r²SCAN+rVV10", "program": "dft", "known_error": "In our tests of HSE06 on 19 crystals without moments, the electronic permittivity was typically 2% from the measured one, and at worst 35% too low."}, "notes": ["Those differ slightly, which adds to the error of any difference between the runs, and can by itself fail a check.", "The indices and the reflectance, at normal incidence, hold well below the gap and above the vibrations, and the polarisability is by Clausius and Mossotti's relation. A single permittivity is a mean over directions, and the single index and the reflectance follow from the mean electronic permittivity. The principal indices are listed lowest first, and the birefringence is their spread.", "Tensors have x along a and y in the plane of a and b, and a Born tensor is that of the atom at its site's listed position, with a row for each direction of the field. An element's sites are numbered in the structure's order.", "The structure's stability wasn't tested in HSE06.", "The values leave out spin–orbit coupling.", "The remaining notes are on the crystal's structure and ground state.", "The gap in r²SCAN+rVV10 is typically 20 to 30% too narrow, by our tests.", "With spin–orbit coupling a gap in r²SCAN+rVV10 is usually too narrow, so it needn't be nearer the real one than the gap without."], "caution": "Some of these results are doubtful; see the notes after them.", "structure": {"cell": {"a": 16.469, "b": 4.433, "c": 7.714, "beta": 117.39}, "sites": [["Cd", "2a", 0, 0, 0], ["Cd", "2a", 0.2414, 0, 0.9093], ["Zn", "2a", 0.4921, 0, 0.4873], ["Zn", "2a", 0.7496, 0, 0.4172], ["Te", "2a", 0.0501, 0, 0.6985], ["Te", "2a", 0.3097, 0, 0.3185], ["Te", "2a", 0.5676, 0, 0.248], ["Te", "2a", 0.8088, 0, 0.7966]], "relaxed_in": "r²SCAN+rVV10", "starting_structure": "a calculated one from the Alexandria database"}, "values": {"electronic_permittivity": 7.09, "refractive_index": 2.66, "principal_refractive_indices": [2.65, 2.658, 2.682], "birefringence": 0.032, "reflectance_below_the_gap": 0.206, "electronic_polarisability_Å3_per_formula_unit": 20.0, "electronic_permittivity_tensor": [[7.15, 0, 0.06], [0, 7.02, 0], [0.06, 0, 7.11]], "born_charges_e": [{"site": "Cd1", "mean": 2.12, "tensor": [[2.05, 0, 0.08], [0, 1.99, 0], [0.12, 0, 2.31]]}, {"site": "Cd2", "mean": 2.1, "tensor": [[2.12, 0, 0.07], [0, 1.98, 0], [0.03, 0, 2.21]]}, {"site": "Zn1", "mean": 2.04, "tensor": [[2.22, 0, 0.02], [0, 2.1, 0], [-0.01, 0, 1.8]]}, {"site": "Zn2", "mean": 2.05, "tensor": [[2.13, 0, 0.04], [0, 2.08, 0], [0.07, 0, 1.94]]}, {"site": "Te1", "mean": -2.07, "tensor": [[-1.97, 0, -0.1], [0, -2.14, 0], [-0.09, 0, -2.1]]}, {"site": "Te2", "mean": -2.08, "tensor": [[-2.14, 0, -0.06], [0, -2.15, 0], [-0.13, 0, -1.95]]}, {"site": "Te3", "mean": -2.09, "tensor": [[-2.3, 0, -0.02], [0, -1.95, 0], [-0.02, 0, -2.02]]}, {"site": "Te4", "mean": -2.08, "tensor": [[-2.12, 0, -0.02], [0, -1.93, 0], [0.02, 0, -2.2]]}]}, "ground_state": {"method": "r²SCAN+rVV10", "program": "dft", "energy_above_hull_meV_per_atom": 19, "magnetic_order": "none"}, "notes_on_the_results": {"notes": ["The field's k-mesh was a little too coarse. So HSE06's response is corrected by two thirds of the change that r²SCAN shows from that mesh to a converged one, since HSE06's electronic permittivity changed by about that share in our tests. Uncorrected, the mean electronic permittivity is 7.04.", "Where the gap without exact exchange is narrow or closed, as it is here, HSE06's electronic permittivity can be far off.", "The remaining notes are on the crystal's structure and ground state.", "Another structure of this formula, one from the Materials Project in space group I-42d, lies 15 meV per atom below the crystal."]}, "run_times": {"this_property": ["HSE06 single point (8 atoms, 36 k-points): 27 s on 16 vCPUs (AMD EPYC).", "HSE06 DFPT permittivity and Born charges with their ground state, 2 runs (8 atoms): 35 min (36 k-points, 48-point k-mesh for the field's response in a reduced basis, 12-point k-mesh for the exact exchange in that response) and 38 min (135 k-points) on 32 vCPUs.", "r²SCAN DFPT permittivity and Born charges with their ground state (8 atoms, 135 k-points): 3.5 min on 16 vCPUs (AMD EPYC).", "r²SCAN DFPT permittivity and Born charges with their ground state (8 atoms, 96 k-points, 450-point k-mesh for the density and further k-points of its own for the field's response): 2.1 min on 16 vCPUs (AMD EPYC).", "Together these used 41 vCPU-hours."]}}